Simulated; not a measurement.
{"formula": "MgZnTe2", "space_group": "I-42d", "property": "point defect", "of": {"defect": "Te vacancy"}, "method": {"name": "HSE06 supercell at one k-point, with the atoms held where r²SCAN+rVV10 left them after a search in PBEsol, and corrected for its size", "program": "VASP 6.6.1, with our DFT code for the band gap and the permittivities, and pydefect 0.10.1 for the correction", "known_error": "Seven anion vacancies' levels were 0.5 eV from measured ones on average."}, "notes": ["Charges from +2 to −4 were calculated, in a supercell of 48 atoms whose images lie 11.7 Å apart. There, at one mean-value k-point, away from Γ, VASP relaxed 19 defect structures with PBEsol, and then, with r²SCAN+rVV10, the best at each charge that the defect held. A relaxation stops, often at its first step in the second functional, once it is predicted to gain under 4 meV more in the first or 8 meV in the second, and that gain is counted. One that runs out of steps may have up to 50 meV left. The size correction (after Kumagai and Oba) uses a static permittivity of 8.6 to 8.7 by axis.", "Only the nearest neighbours are listed, so longer bonds may be left out.", "The remaining notes are on the crystal's structure and ground state.", "The gap in r²SCAN+rVV10 is typically 20 to 30% too narrow, by our tests.", "With spin–orbit coupling a gap in r²SCAN+rVV10 is usually too narrow, so it needn't be nearer the real one than the gap without."], "caution": "Some of these results are doubtful; see the notes after them.", "structure": {"cell": {"a": 6.289, "c": 12.42}, "sites": [["Mg", "4a", 0, 0, 0], ["Zn", "4b", 0, 0, 0.5], ["Te", "8d", 0.2686, 0.25, 0.125]], "relaxed_in": "r²SCAN+rVV10", "starting_structure": "a calculated one from the Alexandria database"}, "values": {"host_band_gap_eV": 2.79, "stable_charges": [2, 0, -2], "further_charges_may_be_stable": true, "transition_levels": [{"charges": "+2/0", "above_valence_band_eV": 1.42, "below_conduction_band_eV": 1.37}, {"charges": "0/-2", "above_valence_band_eV": 2.16, "below_conduction_band_eV": 0.63}]}, "ground_state": {"method": "r²SCAN+rVV10", "program": "our DFT code", "energy_above_hull_meV_per_atom": 16, "magnetic_order": "none"}, "notes_on_the_results": {"notes": ["VASP then ran HSE06 on six of the defect's structures and on the perfect cell, with the atoms held. Those are the states that were stable in r²SCAN or might become so, and the hybrid hasn't tested any other charge. The valence-band top is the perfect cell's highest level, moved by r²SCAN's step from its k-point to the true top, and the gap of 2.8 eV is HSE06's by our DFT code. These values leave out spin–orbit coupling, which narrows the ground state's gap by 0.26 eV.", "As the Fermi level rises through the gap, the defect's charge goes from +2 to 0, then −2. (+2/0) lies 1.42 eV above the valence-band top and 1.37 eV below the conduction-band bottom. It takes more than one electron at once (negative U), and there the charge +1 lies 0.14 eV higher. (0/−2) lies 2.16 eV above the valence-band top and 0.63 eV below the conduction-band bottom. It takes more than one electron at once, but there the charge −1 lies 0.02 eV higher, so near that a negative U isn't shown.", "Counting from the valence-band top, the study from r²SCAN+rVV10's energies, in the same gap, has (+2/0) at 1.30 eV; (0/−1) at 2.01 eV; (−1/−2) at 2.09 eV.", "At a charge of +2, its 2 nearest Zn (at first 2.65 Å away) move about 0.65 Å outwards, and its 2 nearest Mg (at first 2.78 Å away) move about 0.65 Å outwards. At a charge of 0, its 2 nearest Zn (at first 2.65 Å away) move by 0.2 to 0.5 Å inwards, and its 2 nearest Mg (at first 2.78 Å away) move about 0.5 Å inwards. At a charge of −2, one Zn atom nearby moves 1.1 Å towards the site, and then has 1 Mg at 2.72 Å and 3 Te at 2.84 to 3.25 Å, while one other Zn atom moves 1.0 Å towards the site.", "HSE06 often makes so wide a gap too narrow, by a few tenths of an eV or, in the widest, by over 2 eV, so levels may lie further from one edge or both than is given, and one just inside the true gap may be missed."]}, "run_times": {"this_property": ["Our DFT code, r²SCAN single point, 2 runs (8 atoms): 8 s (36 k-points) and 10 s (147 k-points) on 4 vCPUs (AMD EPYC).", "Our DFT code, r²SCAN single point with band energies, 3 runs (8 atoms): from 8 s (36 k-points, bands at 3 k-points) to 14 s (36 k-points, bands at 39 k-points) on 4 vCPUs (AMD EPYC), summing to 34 s.", "Our DFT code, HSE06 single point with band energies (8 atoms, 75 k-points, bands at 3 k-points): 77 s on 16 vCPUs (AMD EPYC).", "Our DFT code, r²SCAN DFPT Γ-point phonons, permittivity and Born charges with their ground state (8 atoms, 75 k-points, further k-points of its own for the field's response): 46 s on 16 vCPUs (AMD EPYC).", "pydefect, finite-size charge corrections, 27 runs: 2 to 4 s each on 4 vCPUs, summing to 57 s.", "Its runs, timed or not, include those on the perfect crystal, and the semilocal search for the defect's structures."]}}